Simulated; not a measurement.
{"material": "amorphous AlN on monolayer MoS₂", "family": "amorphous insulators on monolayer channels", "design": {"channel": "MoS2", "host": "Al", "guest": null, "share": 0.3, "nitrogen": 1}, "what": "band alignment of amorphous AlN and monolayer MoS₂, as the mean of 9 stacks", "method": "A stack is periodic, with one perfect trigonal prismatic sheet of 12 formula units between the two faces of a film of the insulator. The film was melted and quenched alone by the learned potential PET-MAD, with every mass set to 25 u, and four hydrogens on each face, which extra anions balance (two H₂O in an oxide). Restraints kept it within 21 Å, the anions apart, and each hydrogen on an anion near its face. That potential, with D3's dispersion, laid the sheet on the film and set the stack's height. Then r²SCAN+rVV10 relaxed its atoms for up to about eight steps at Γ, and r²SCAN at one other k-point lined up the sheet and the film's middle by the potentials at their atoms. The insulator's edges are medians over 6 cells of the glass alone, which PET-MAD quenched and r²SCAN relaxed. They are from PBE0 with 1/ε∞ of exact exchange, in one snapshot of PET-MAD's zero-point and 300 K vibrations. The sheet is cut from the 2H crystal, as r²SCAN+rVV10 relaxes that. Its edges are the free sheet's in HSE06, each moved as spin–orbit coupling moves r²SCAN's. The code is our DFT code, but for the crystal, the spin–orbit shifts and the glass's ε∞, which are VASP's. VASP is version 6.6.1, in our patched build r9 for the channel, and our patched build r10 for the permittivity. Stacks and cells of the glass are tested by their structures, with limits of our own, and those that fail are left out of the means. A stack fails if its film flew apart in the melt, if its film is polarised, if it holds a molecule of N₂, or if it partly crystallised. A cell of the glass fails for either of the last two reasons, and also counts as partly crystallised if neighbouring cations' bond-order vectors q₆ overlap by over 0.5 on average. One with a bond between two anions is also run in r²SCAN on 2×2×2 k-points, and fails unless it has a gap of at least 0.5 eV there. Any that fail several tests are counted under only one. The method's own check against measurements was made without these tests. A film counts as polarised if its ions' formal charges, such as −2 for O, add up to a dipole of over 15 e Å, or if its potential varies by over 1 eV with depth. That potential is r²SCAN's at the atoms, less the bulk glass's, averaged over each of six layers 3 Å deep, and without the part that the two surfaces share in the median of this design's films. PET-MAD gives forces in two ways, as the gradient of its energy and by a quicker direct prediction, which needn't agree with it. The glass alone was quenched with the gradient. The stacks, and the glasses in the method's own check against measurements, were quenched with the direct forces. In 1 of the 9 stacks that count, the film has a bond between two anions. The optical permittivity is from r²SCAN in VASP.", "check_against_measurements": {"summary": "This method failed its check, against 20 barriers for holes by photoemission on MoS₂ and WS₂ of one or more layers. A change of insulator was 1.31 eV off (root mean square), where 0.5 was allowed and predicting no change gives 1.28. The values were 1.0 eV off, and the worst, one each of TiO₂ and ZnO, 2.5 eV. Three changes of channel on silica were 0.95 eV off, against 0.57. Six conduction edges by internal photoemission were from 0.4 eV too low to 1.4 eV too high. These figures are from before hydrogen was tethered to the anions in the melt. The channel's gap, which the barrier for electrons subtracts, is unchecked, as are the density, the permittivity and the bonds.", "properties": {}}, "caveats": ["A stack has a gap if r²SCAN gives it over 0.3 eV at its one k-point. The others are averaged in, and the mean is unsound if they are the majority.", "By our own rule, a cell is partly crystallised if its cations' strongest Bragg peak is over half a perfect crystal's. Glassy ones have 0.15 to 0.4 of it, and some lie between.", "The hybrid's gaps of these glasses can miss those of real films by about 2 eV either way. Silica's is 9.9 eV against a measured 8.9 (Afanas'ev and Stesmans, 2000).", "The quick quench leaves defects in some films, such as molecules of water, or silicon with under four anions."], "caution": "Some of these results are doubtful; see the notes after them.", "percent_of_stacks_with_a_gap": 66.667, "channel_gap_ev": 2.088, "values": {"electron_barrier_ev": 1.333, "hole_barrier_ev": 0.282, "insulator_gap_ev": 3.704, "density_g_cm3": 2.978, "optical_permittivity": 4.407}, "standard_errors_of_sampling": {"electron_barrier_ev": 0.272, "hole_barrier_ev": 0.258, "insulator_gap_ev": 0.093, "density_g_cm3": 0.036, "optical_permittivity": 0.029}, "standard_deviation_between_stacks_ev": 0.773, "with_the_glass_edges_from": {"r2scan": {"electron_barrier_ev": 1.118, "hole_barrier_ev": -0.547}, "hse06": {"electron_barrier_ev": 1.192, "hole_barrier_ev": 0.112}, "dielectric_dependent_pbe0_at_rest": {"electron_barrier_ev": 1.466, "hole_barrier_ev": 0.372}}, "tests_of_the_structures": {"stacks": {"calculated": 16, "passed": 9, "partly_crystallised": 1, "polarised": 6}, "cells_of_the_glass": {"calculated": 6, "passed": 6}}, "estimate_for_four_sheets": {"how": "No such stack was calculated. Four free sheets' edges are placed by the potentials at their outermost sheet's atoms, in the monolayer's line-up. They are from a 6×6 k-mesh, which can widen the gap by about 0.1 eV.", "electron_barrier_ev": 1.341, "hole_barrier_ev": 0.822, "channel_gap_ev": 1.541}, "definitions": "The barrier for holes is the channel's valence edge less the insulator's, and that for electrons is the insulator's conduction edge less the channel's. By our own rule, the glass's valence edge passes over one filled level for every 20 anions, which in oxides usually puts it 0.2 to 0.7 eV under the highest, and with nitrogen can put it further. Its conduction edge passes over up to as many empty levels that are spread over fewer than ten atoms.", "notes_on_the_results": {"caveats": ["The barriers rest on the dipoles of the film's faces, which the potential and the assumed amount of hydrogen set, and the standard errors leave that out. The potential feels no long-range field, and nothing keeps a film unpolarised. So a stack's barriers are for the film's middle, between faces whose own can differ by up to 1 eV in the stacks that count. An insulator that is grown on a sheet may meet it quite differently, and its screening of the sheet's gap isn't included."]}, "run_times": ["r²SCAN and HSE06 on the channel in our DFT code, 2 runs (3 to 12 atoms): 8 to 30 s each on 16 vCPUs (AMD EPYC, Intel Xeon).", "melt and quench of the film with PET-MAD, 16 runs (169 atoms): 2,270 to 3,282 s each on 4 vCPUs (AMD EPYC).", "relaxation of the sheet on the film with PET-MAD and D3, 16 runs (205 atoms): 475 to 1,348 s each on 4 vCPUs (AMD EPYC).", "r²SCAN+rVV10 relaxation of the stack in our DFT code, 16 runs (205 atoms): 54 to 188 s each on 16 vCPUs (AMD EPYC, Intel Xeon).", "melt, quench and vibrations of the glass with PET-MAD, on its energy's gradient, 6 runs (142 atoms): 4,654 to 4,740 s each on 4 vCPUs (AMD EPYC).", "r²SCAN relaxation of the glass in our DFT code, 6 runs (142 atoms): 60 to 143 s each on 16 vCPUs (AMD EPYC, Intel Xeon).", "levels of the glass in our DFT code, once with HSE06 and twice with dielectric-dependent PBE0, 6 runs (142 atoms): 159 to 272 s each on 16 vCPUs (AMD EPYC, Intel Xeon)."]}